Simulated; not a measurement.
{"formula": "YTi6Sn4", "space_group": "R-3m", "property": "magnetic ground state among collinear orders", "method": {"name": "r²SCAN", "program": "dft", "known_error": "On metals with no moment on V to Ni or in an f shell in our tests, it told rightly whether a magnet has a net moment or is an antiferromagnet in 4 of 7, gave moments to 7 of 18 that have no magnetic order, and made weak magnets' moments several times too large. Its competing phases and elements may have used any of our builds. Put on one zero, their energies agreed within 0.13 meV per atom in nine of ten, but about one magnetic run in fifty ended in another state."}, "notes": ["The moments are spins alone, and a site's is that within a sphere whose radius is about 0.4 of its atom's shortest bond.", "A label such as Sn1 counts that element's sites, in the structure's order.", "The values with spin–orbit coupling rest on a further run, with no atom moved and the spins started along c. All the others leave it out.", "r²SCAN can give a metal moments that are too large, or that the real one lacks, and can choose the wrong order."], "caution": "Some of these results are doubtful; see the notes after them.", "values": {"magnetic_order": "ferromagnetic", "kind_of_order_is_decided_in_this_method": true, "net_moment_μB_per_formula_unit": 6.51, "magnetisation_T": 0.34, "site_moments_μB": {"Y": -0.04, "Ti": 0.87, "Sn1": -0.05, "Sn2": -0.05}, "spin_polarisation_at_fermi_level_percent": -46, "with_spin_orbit": {"sizes_of_spin_moments_μB": {"Ti": 0.87}, "net_spin_moment_μB_per_formula_unit": 6.47}, "without_it_on_the_same_k_points": {"sizes_of_spin_moments_μB": {"Ti": 0.87}, "net_spin_moment_μB_per_formula_unit": 6.47}, "list_of_orders": [{"order": "parallel spins", "energy_meV_per_magnetic_atom": 0}, {"order": "spins opposed in none of the Ti–Ti pairs at 3.00 Å, all at 3.27 Å and none at 4.78 Å", "energy_meV_per_magnetic_atom": 8.0}, {"order": "spins opposed in 2/3 of the Ti–Ti pairs at 3.00 Å, none at 3.27 Å and 1/3 at 4.78 Å", "energy_meV_per_magnetic_atom": 12.8}, {"order": "spins opposed in none of the Ti–Ti pairs at 3.00 Å, none at 3.27 Å and all at 4.78 Å", "energy_meV_per_magnetic_atom": 18.1}]}, "structure": {"cell": {"a": 5.808, "c": 22.867}, "sites": [["Y", "3a", 0, 0, 0], ["Ti", "18h", 0.161, 0.839, 0.4379], ["Sn", "6c", 0, 0, 0.1288], ["Sn", "6c", 0, 0, 0.332]], "relaxed_in": "r²SCAN", "starting_structure": "a calculated one from the Open Quantum Materials Database"}, "ground_state": {"method": "r²SCAN", "program": "dft", "energy_above_hull_meV_per_atom": 0}, "notes_on_the_results": {"notes": ["By their coarse meshes of k-points, the list's energies can be several meV off.", "The polarisation is averaged over about 0.1 eV, and is negative since it favours the minority spin.", "This is the lowest state found from 13 collinear starts. The list's distances and energies, per Ti, are from rougher runs with fewer k-points, on the structure relaxed from parallel spins. With the two compared states relaxed and with the full k-points, the best other state lies 5.4 meV per Ti higher. The list leaves out further states, from +18.3 up."]}}